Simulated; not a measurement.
{"formula": "Mn2SiB2", "space_group": "Cmmm", "property": "altermagnetism and spin splitting", "method": {"name": "r²SCAN", "program": "dft", "known_error": "Its classing of a given order agreed with a second analysis for all 137 antiferromagnets in our tests, so it is as sure as the calculated order and structure."}, "notes": ["The remaining notes are on the crystal's structure and ground state.", "r²SCAN can give a metal moments that are too large, or that the real one lacks, and can choose the wrong order."], "structure": {"cell": {"a": 2.98, "b": 10.294, "c": 2.963}, "sites": [["Mn", "4i", 0, 0.1357, 0], ["Si", "2c", 0.5, 0, 0.5], ["B", "4j", 0, 0.295, 0.5]], "relaxed_in": "r²SCAN", "starting_structure": "a calculated one from the Open Quantum Materials Database"}, "values": {"is_altermagnet": false, "largest_spin_moment_within_a_sphere_μB": 2.34}, "ground_state": {"method": "r²SCAN", "program": "dft", "energy_above_hull_meV_per_atom": 77, "magnetic_order": "antiferromagnetic"}, "notes_on_the_results": {"notes": ["In the calculated order, spins are parallel out to 2.79 Å, and opposed in all of the Mn–Mn pairs at 2.96 Å and in none at 2.98 Å. The real crystal's pattern can be another.", "It isn't an altermagnet, since a translation takes one spin's atoms to the other's, which makes the two spins' bands the same at every k-point. None of the orders that were searched is one."]}}